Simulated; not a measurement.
{"formula": "Li5Au2Tl", "space_group": "I4/mmm", "property": "Bader charges", "method": {"name": "r²SCAN, with Bader's analysis of the density", "program": "our DFT code", "known_error": "In our tests on over 100 crystals, our DFT code's and VASP's mean charges of an element differed by 0.01 e in the median, and by about 0.3 e at most, in perchlorates, where our DFT code's match a calculation with all the electrons."}, "notes": ["A Bader charge is not an oxidation state: in a salt it's usually smaller, and in an alloy it also counts how the atoms share the space.", "Our own script averages the atoms' charges, and gives any maximum of the density on a bond between two like atoms of a non-metal or metalloid to those atoms.", "Electrons between the atoms, as in an electride, count as an atom's unless the density has a maximum there.", "The values leave out spin–orbit coupling."], "values": {"mean_charges_e": {"Li": 0.86, "Au": -1.25, "Tl": -1.77}, "mean_basin_volumes_Å3": {"Li": 3.7, "Au": 32.2, "Tl": 50.9}}, "structure": {"cell": {"a": 4.311, "c": 14.401}, "sites": [["Li", "2a", 0, 0, 0], ["Li", "8g", 0, 0.5, 0.1419], ["Au", "4e", 0, 0, 0.2486], ["Tl", "2b", 0, 0, 0.5]], "relaxed_in": "r²SCAN", "starting_structure": "a calculated one from the Alexandria database"}, "ground_state": {"method": "r²SCAN", "program": "our DFT code", "energy_above_hull_meV_per_atom": 16, "magnetic_order": "none"}, "run_times": {"this_property": ["Our DFT code, r²SCAN single point with Bader charges (8 atoms, 800 k-points): 18 s on 4 vCPUs (Intel Xeon)."]}}